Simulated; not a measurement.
{"material": "NbIr₃ on ZnO(10-10)", "family": "contacts to zinc oxide and gallium oxide", "design": {"semiconductor": "ZnO", "face": "(10-10)", "contact": "NbIr3"}, "name": "NbIr₃ on ZnO(10-10)", "semiconductor": "ZnO", "semiconductor_face": "(10-10)", "contact": "NbIr3", "contact_structure": "relaxed from COD 1538111", "contact_space_group": "Pm-3m", "spin": "none, so any magnetic order is left out", "terminating_element": null, "segregated_element": null, "method": "Periodic cells of alternating semiconductor and contact, each with two interfaces and its own orientation of the contact, which takes the strain. The learned potential PET-MAD chose each cell's endings and arrangement. Our DFT code then relaxed all but the semiconductor's middle in r²SCAN (PAW, 480 eV). A barrier joins r²SCAN's Fermi level to the bulk's HSE06 band edges through the electrostatic potential in that middle, with spin–orbit coupling in the valence edge. It and the interface energy are means of the cell's two interfaces. The interface energy is against the bulk semiconductor and the strained contact, whose strain energy is the learned potential's, at the chemical potentials given, which are in the middle of any range that is left free, and against the pure element for any added atoms. That with no reservoir has each cell at the potentials that favour it least, of those that the two crystals allow. A relaxation has settled once its forces are under 0.12 eV/Å and the next step promises under 0.03 eV, or once they are under 0.35 eV/Å and two steps have gained under 0.03 eV.", "check_against_measurements": {"summary": "This method failed its comparison with measurements on such contacts. Against published electron barriers of 28 contacts on ZnO and β-Ga₂O₃, it was 0.57 eV off (root mean square), and 0.28 eV too low on average. The difference between two contacts was 0.75 eV off, which is worse than the 0.25 eV of predicting none, as it makes barriers vary with the metal far more than measured ones do. Compounds and interface energies are unchecked. That comparison came before the search was made to favour stoichiometric faces, and a rerun of most of its cases was still worse than predicting none. The calculated gaps of ZnO and β-Ga₂O₃ are only 2.50 and 4.19 eV, against a measured 3.35 (as quoted in Allen's thesis, University of Canterbury, 2008) and 4.88 (as quoted by Mock et al., Physical Review B 96, 245205, 2017), so hole barriers are probably too low. So these values are this method's, and aren't known to be a real contact's.", "properties": {}}, "notes": ["with one cell, the barrier is that of the arrangement found, and another search could give a different one", "every interface is clean and at 0 K; the search lets the outer 3 to 4 Å of each crystal mix, which for a reactive metal can take up most or all of the contact, as that may be only 11 Å thick", "the search is short and can miss the lowest arrangement, and the barriers have no image lowering or band bending", "the k-mesh is shifted to leave out the zone's centre, so states at a band's very edge aren't sampled; a negative barrier means that the Fermi level lies in the band, and its size is rough", "VASP supplied the band edges' small steps from the k-mesh to the true extrema, and the spin–orbit shift", "in choosing the cells, any more or less O than a stoichiometric face has was priced at whichever end of the semiconductor's range of chemical potentials favours it least"], "caution": "Some of these results are doubtful; see the notes after them.", "electron_barrier_eV": 0.0, "hole_barrier_eV": 2.49, "hse06_band_gap_eV": 2.5, "interface_energy_J_per_m2": 2.24, "interface_energy_with_no_reservoir_J_per_m2": 2.24, "values_are": "means over the cells", "cells_without_a_result": 0, "barrier_standard_error_eV": 0.27, "barrier_standard_error_is": "from the 0.27 eV by which such a contact's cells usually scatter", "chemical_potentials_against_the_elements_eV": {"Zn": -1.64, "O": -1.64, "Nb": -1.35, "Ir": -0.45}, "cells": [{"contact_face": "(111)", "contact_strains_percent": [1.7, -5.2], "area_angstrom2": 50.8, "formula": "Ir36Nb12O54Zn54", "electron_barrier_eV": 0.0, "hole_barrier_eV": 2.49, "interface_energy_J_per_m2": 2.24, "k_mesh": [6, 4, 1], "largest_force_eV_per_angstrom": 0.035, "relaxation_settled": true, "thickest_mixed_layer_angstrom": 0.0, "contact_atoms": 48, "contact_atoms_over_3.6_angstrom_from_the_semiconductors": 32, "structure_from_the_learned_potential": {"lattice_angstrom": [[0.0, 5.226, 0.0], [-9.716, 0.0, 0.0], [2.483, 2.621, 39.576]], "species": ["Ir", "Nb", "Nb", "Ir", "Ir", "Ir", "Ir", "Ir", "Ir", "Ir", "Ir", "Ir", "Ir", "Ir", "Nb", "Nb", "O", "O", "Zn", "Zn", "Zn", "O", "O", "Zn", "Zn", "O", "Zn", "O", "Zn", "O", "O", "O", "Zn", "Zn", "O", "Zn", "O", "Zn", "Zn", "O", "O", "O", "O", "Zn", "Zn", "Zn", "Zn", "O", "Zn", "O", "Zn", "O", "Zn", "O", "Zn", "O", "Zn", "O", "Zn", "O", "Zn", "O", "Zn", "O", "Zn", "O", "Zn", "O", "Zn", "O", "Zn", "O", "Zn", "O", "Zn", "O", "Zn", "O", "Zn", "O", "Zn", "O", "Zn", "O", "Zn", "O", "Zn", "O", "Zn", "O", "Zn", "O", "Zn", "O", "Zn", "Zn", "Zn", "O", "O", "O", "O", "Zn", "Zn", "O", "Zn", "O", "Zn", "Zn", "O", "O", "O", "Zn", "O", "Zn", "O", "Zn", "Zn", "O", "O", "Zn", "Zn", "Zn", "O", "O", "Nb", "Nb", "Ir", "Ir", "Ir", "Ir", "Ir", "Ir", "Ir", "Ir", "Ir", "Ir", "Ir", "Nb", "Nb", "Ir", "Nb", "Nb", "Ir", "Ir", "Ir", "Ir", "Ir", "Ir", "Nb", "Nb", "Ir", "Ir", "Ir", "Ir", "Ir", "Ir"], "cartesian_positions_angstrom": [[-0.516, 3.194, -16.455], [-7.809, 1.886, -16.422], [-2.939, 4.507, -16.404], [-5.296, 3.235, -16.413], [-7.73, 4.489, -16.397], [-5.385, 0.599, -16.363], [-2.88, 1.869, -16.327], [-0.445, 0.591, -16.331], [-8.743, 3.157, -14.264], [-6.268, 2.087, -14.25], [-1.395, 4.414, -14.232], [-3.874, 0.57, -14.2], [-8.529, 0.511, -14.167], [-3.709, 3.184, -14.103], [-1.234, 1.702, -13.723], [-6.169, 4.734, -13.42], [-7.63, 0.217, -12.158], [-4.833, 0.277, -12.092], [-7.769, 2.33, -12.107], [-4.935, 2.328, -12.047], [-2.315, 3.4, -11.97], [-1.355, 1.39, -11.898], [-8.077, 3.063, -10.338], [-8.078, 5.051, -10.265], [-1.584, 0.248, -10.284], [-4.887, 3.082, -10.243], [-4.823, 5.066, -10.16], [-1.71, 3.495, -10.16], [-0.054, 2.628, -9.422], [-9.624, 0.635, -9.371], [-6.469, 0.489, -9.332], [-3.242, 0.654, -9.324], [-6.51, 2.461, -9.269], [-3.253, 2.617, -9.235], [-9.719, 3.227, -7.542], [-9.705, 5.213, -7.486], [-6.49, 3.187, -7.469], [-6.482, 5.168, -7.42], [-3.224, 5.227, -7.431], [-3.249, 3.25, -7.413], [-1.594, 0.635, -6.553], [-4.86, 0.612, -6.538], [-8.101, 0.609, -6.54], [-8.132, 2.588, -6.538], [-1.593, 2.617, -6.529], [-4.873, 2.588, -6.502], [-4.858, 0.002, -4.648], [-4.86, 3.25, -4.666], [-1.617, 0.01, -4.662], [-1.616, 3.254, -4.68], [-8.099, -0.001, -4.653], [-8.1, 3.242, -4.69], [-6.478, 2.62, -3.74], [-6.478, 0.64, -3.74], [-3.239, 2.62, -3.74], [-3.239, 0.64, -3.74], [0.0, 2.62, -3.74], [0.0, 0.64, -3.74], [-3.239, 0.008, -1.87], [-3.239, 3.253, -1.87], [0.0, 0.008, -1.87], [0.0, 3.253, -1.87], [-6.478, 0.008, -1.87], [-6.478, 3.253, -1.87], [-4.858, 2.62, -0.935], [-4.858, 0.64, -0.935], [-1.619, 2.62, -0.935], [-1.619, 0.64, -0.935], [-8.097, 2.62, -0.935], [-8.097, 0.64, -0.935], [-1.619, 0.008, 0.935], [-1.619, 3.253, 0.935], [-8.097, 0.008, 0.935], [-8.097, 3.253, 0.935], [-4.858, 0.008, 0.935], [-4.858, 3.253, 0.935], [-3.239, 2.62, 1.87], [-3.239, 0.64, 1.87], [0.0, 2.62, 1.87], [0.0, 0.64, 1.87], [-6.478, 2.62, 1.87], [-6.478, 0.64, 1.87], [0.0, 0.008, 3.74], [0.0, 3.253, 3.74], [-6.478, 0.008, 3.74], [-6.478, 3.253, 3.74], [-3.239, 0.008, 3.74], [-3.239, 3.253, 3.74], [-1.622, 2.625, 4.663], [-1.623, 0.643, 4.679], [-8.097, 2.617, 4.65], [-8.095, 0.639, 4.665], [-4.857, 2.614, 4.655], [-4.855, 0.631, 4.689], [-8.082, 5.207, 6.502], [-1.646, 5.235, 6.529], [-4.824, 5.206, 6.538], [-4.855, 3.227, 6.54], [-8.093, 3.23, 6.537], [-1.644, 3.253, 6.552], [-9.706, 0.645, 7.412], [-0.014, 2.622, 7.432], [-6.473, 2.564, 7.424], [-6.466, 0.582, 7.468], [-3.25, 2.608, 7.487], [-3.236, 0.622, 7.54], [-9.702, 5.242, 9.236], [-6.446, 5.085, 9.27], [-9.709, 3.278, 9.322], [-6.487, 3.113, 9.336], [-3.332, 3.259, 9.369], [-3.184, 5.252, 9.422], [-1.528, 0.897, 10.154], [-8.133, 2.466, 10.166], [-8.068, 0.481, 10.244], [-1.654, 2.873, 10.278], [-4.877, 2.452, 10.269], [-4.877, 0.464, 10.336], [-1.889, 4.022, 11.885], [-0.926, 0.813, 11.969], [-8.022, 4.951, 12.047], [-5.184, 4.962, 12.106], [-8.131, 2.897, 12.103], [-5.327, 2.838, 12.166], [-6.79, 2.122, 13.43], [-2.003, 4.317, 13.71], [-9.25, 0.577, 14.103], [-4.428, 3.125, 14.16], [-9.083, 3.19, 14.195], [-1.848, 1.807, 14.232], [-6.69, 4.704, 14.25], [-4.205, 0.543, 14.268], [-2.797, 3.211, 16.335], [-0.362, 4.488, 16.324], [-7.574, 3.218, 16.36], [-5.23, 1.881, 16.391], [-7.663, 0.628, 16.414], [-0.308, 1.9, 16.402], [-5.154, 4.502, 16.421], [-2.726, 0.587, 16.458], [-8.478, 4.518, 18.566], [-3.624, 1.905, 18.589], [-1.176, 3.209, 18.642], [-6.046, 0.6, 18.676], [-8.45, 1.913, 18.688], [-3.575, 4.51, 18.684], [-1.168, 0.588, 18.672], [-6.035, 3.207, 18.661], [-6.858, 1.905, 20.982], [-2.003, 4.52, 21.008], [-9.307, 0.588, 20.904], [-4.441, 3.209, 20.915], [-6.901, 4.51, 20.89], [-2.026, 1.915, 20.886], [-9.3, 3.209, 20.934], [-4.431, 0.602, 20.9]]}, "structure_relaxed_in_r2scan": {"lattice_angstrom": [[0.0, 5.226, 0.0], [-9.716, 0.0, 0.0], [2.446, 2.602, 39.588]], "species": ["Ir", "Nb", "Nb", "Ir", "Ir", "Ir", "Ir", "Ir", "Ir", "Ir", "Ir", "Ir", "Ir", "Ir", "Nb", "Nb", "O", "O", "Zn", "Zn", "Zn", "O", "O", "Zn", "Zn", "O", "Zn", "O", "Zn", "O", "O", "O", "Zn", "Zn", "O", "Zn", "O", "Zn", "Zn", "O", "O", "O", "O", "Zn", "Zn", "Zn", "Zn", "O", "Zn", "O", "Zn", "O", "Zn", "O", "Zn", "O", "Zn", "O", "Zn", "O", "Zn", "O", "Zn", "O", "Zn", "O", "Zn", "O", "Zn", "O", "Zn", "O", "Zn", "O", "Zn", "O", "Zn", "O", "Zn", "O", "Zn", "O", "Zn", "O", "Zn", "O", "Zn", "O", "Zn", "O", "Zn", "O", "Zn", "O", "Zn", "Zn", "Zn", "O", "O", "O", "O", "Zn", "Zn", "O", "Zn", "O", "Zn", "Zn", "O", "O", "O", "Zn", "O", "Zn", "O", "Zn", "Zn", "O", "O", "Zn", "Zn", "Zn", "O", "O", "Nb", "Nb", "Ir", "Ir", "Ir", "Ir", "Ir", "Ir", "Ir", "Ir", "Ir", "Ir", "Ir", "Nb", "Nb", "Ir", "Nb", "Nb", "Ir", "Ir", "Ir", "Ir", "Ir", "Ir", "Nb", "Nb", "Ir", "Ir", "Ir", "Ir", "Ir", "Ir"], "cartesian_positions_angstrom": [[-0.498, 3.235, -16.445], [-7.792, 1.917, -16.376], [-2.934, 4.556, -16.39], [-5.302, 3.25, -16.446], [-7.741, 4.527, -16.448], [-5.379, 0.618, -16.358], [-2.893, 1.934, -16.358], [-0.461, 0.635, -16.35], [-8.706, 3.201, -14.273], [-6.244, 2.131, -14.241], [-1.39, 4.437, -14.248], [-3.816, 0.597, -14.233], [-8.545, 0.554, -14.181], [-3.695, 3.209, -14.066], [-1.224, 1.748, -13.748], [-6.12, 4.786, -13.468], [-7.611, 0.224, -12.181], [-4.868, 0.291, -12.06], [-7.744, 2.316, -12.113], [-4.914, 2.339, -12.028], [-2.354, 3.377, -11.947], [-1.338, 1.403, -11.917], [-8.086, 3.066, -10.34], [-8.073, 5.056, -10.318], [-1.584, 0.264, -10.316], [-4.904, 3.086, -10.194], [-4.841, 5.07, -10.174], [-1.718, 3.512, -10.144], [-0.06, 2.63, -9.448], [-9.621, 0.636, -9.382], [-6.488, 0.493, -9.315], [-3.243, 0.659, -9.324], [-6.53, 2.465, -9.268], [-3.261, 2.624, -9.234], [-9.723, 3.227, -7.54], [-9.706, 5.212, -7.517], [-6.5, 3.187, -7.447], [-6.489, 5.166, -7.431], [-3.224, 5.227, -7.454], [-3.252, 3.252, -7.394], [-1.593, 0.633, -6.554], [-4.861, 0.61, -6.535], [-8.11, 0.606, -6.535], [-8.143, 2.584, -6.542], [-1.593, 2.616, -6.537], [-4.878, 2.586, -6.506], [-4.858, -0.0, -4.66], [-4.861, 3.249, -4.656], [-1.616, 0.009, -4.676], [-1.616, 3.253, -4.673], [-8.1, -0.004, -4.663], [-8.101, 3.241, -4.68], [-6.478, 2.62, -3.74], [-6.478, 0.64, -3.74], [-3.239, 2.62, -3.74], [-3.239, 0.64, -3.74], [0.0, 2.62, -3.74], [0.0, 0.64, -3.74], [-3.239, 0.008, -1.87], [-3.239, 3.253, -1.87], [0.0, 0.008, -1.87], [0.0, 3.253, -1.87], [-6.478, 0.008, -1.87], [-6.478, 3.253, -1.87], [-4.858, 2.62, -0.935], [-4.858, 0.64, -0.935], [-1.619, 2.62, -0.935], [-1.619, 0.64, -0.935], [-8.097, 2.62, -0.935], [-8.097, 0.64, -0.935], [-1.619, 0.008, 0.935], [-1.619, 3.253, 0.935], [-8.097, 0.008, 0.935], [-8.097, 3.253, 0.935], [-4.858, 0.008, 0.935], [-4.858, 3.253, 0.935], [-3.239, 2.62, 1.87], [-3.239, 0.64, 1.87], [0.0, 2.62, 1.87], [0.0, 0.64, 1.87], [-6.478, 2.62, 1.87], [-6.478, 0.64, 1.87], [0.0, 0.008, 3.74], [0.0, 3.253, 3.74], [-6.478, 0.008, 3.74], [-6.478, 3.253, 3.74], [-3.239, 0.008, 3.74], [-3.239, 3.253, 3.74], [-1.623, 2.622, 4.676], [-1.623, 0.64, 4.672], [-8.098, 2.613, 4.66], [-8.094, 0.636, 4.656], [-4.856, 2.609, 4.663], [-4.854, 0.628, 4.68], [-8.078, 5.201, 6.506], [-1.646, 5.23, 6.537], [-4.814, 5.199, 6.542], [-4.846, 3.22, 6.534], [-8.095, 3.224, 6.534], [-1.647, 3.248, 6.553], [-9.704, 0.641, 7.393], [-0.016, 2.616, 7.452], [-6.467, 2.555, 7.43], [-6.457, 0.576, 7.446], [-3.25, 2.601, 7.515], [-3.233, 0.616, 7.538], [-9.696, 5.239, 9.233], [-6.428, 5.08, 9.267], [-9.713, 3.275, 9.322], [-6.47, 3.109, 9.314], [-3.337, 3.252, 9.379], [-3.181, 5.246, 9.447], [-1.522, 0.903, 10.142], [-8.116, 2.459, 10.174], [-8.053, 0.475, 10.194], [-1.657, 2.879, 10.31], [-4.884, 2.446, 10.317], [-4.871, 0.456, 10.338], [-1.904, 4.018, 11.91], [-0.888, 0.771, 11.946], [-8.044, 4.951, 12.026], [-5.212, 4.93, 12.111], [-8.089, 2.902, 12.061], [-5.345, 2.837, 12.18], [-6.835, 2.168, 13.466], [-2.014, 4.355, 13.741], [-9.262, 0.59, 14.065], [-4.41, 3.162, 14.179], [-9.138, 3.205, 14.231], [-1.849, 1.819, 14.246], [-6.711, 4.74, 14.239], [-4.247, 0.582, 14.271], [-2.778, 3.241, 16.349], [-0.345, 4.539, 16.357], [-7.575, 3.223, 16.355], [-5.213, 1.906, 16.446], [-7.652, 0.629, 16.445], [-0.304, 1.936, 16.388], [-5.163, 4.522, 16.374], [-2.739, 0.615, 16.444], [-8.477, 4.547, 18.604], [-3.626, 1.919, 18.62], [-1.179, 3.229, 18.642], [-6.048, 0.616, 18.681], [-8.475, 1.939, 18.68], [-3.596, 4.527, 18.674], [-1.192, 0.616, 18.671], [-6.044, 3.234, 18.659], [-6.881, 1.918, 20.966], [-2.03, 4.546, 20.982], [-9.315, 0.615, 20.915], [-4.462, 3.233, 20.926], [-6.911, 4.526, 20.913], [-2.032, 1.938, 20.907], [-9.328, 3.228, 20.945], [-4.459, 0.615, 20.906]]}}], "notes_on_the_results": {"notes": ["at electron barriers under 0.37 eV the Fermi level is inside r²SCAN's own conduction band, whose electrons may hold the barrier up"]}, "run_times": ["structure search with the learned potential PET-MAD (156 atoms): 652 s on 16 vCPUs (AMD EPYC).", "r²SCAN relaxation in our DFT code (156 atoms): 324 s on 16 vCPUs (AMD EPYC).", "r²SCAN single point in our DFT code (156 atoms): 1,354 s on 16 vCPUs (AMD EPYC)."]}